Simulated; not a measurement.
{"formula": "ZrNiPdAl5", "space_group": "I4mm", "property": "electric field gradients and quadrupole couplings", "method": {"name": "r²SCAN", "program": "our DFT code", "known_error": "In our tests on 74 crystals, 83 quadrupole couplings of various elements lay typically 10% from the measured ones, and within 25% four times in five, though small ones can be far off."}, "notes": ["The gradients are for atoms at rest. Vzz is the tensor's principal value of largest size. A coupling is the size of eQVzz/h, for the isotope's tabulated quadrupole moment Q (Stone, IAEA, INDC(NDS)-0833, 2021). A site's number counts its element's sites in the structure's order.", "The gradient at Ni is less sure than the known error says. In our repeats of gradients over 0.3 × 10²¹ V/m² that passed our other checks, our DFT code's and VASP's sizes differed by over a quarter at 17 of 48 sites of Ni and 12 of 44 of Ir, against 4% of all others."], "caution": "Some of these results are doubtful; see the notes after them.", "values": {"sites": {"Zr": {"Vzz_1e21_V_per_m2": -2.44, "asymmetry": 0.0, "isotope": "91Zr", "quadrupole_coupling_size_MHz": 10.4, "highest_NQR_line_MHz": 3.11}, "Ni": {"Vzz_1e21_V_per_m2": -1.1, "asymmetry": 0.0, "isotope": "61Ni", "quadrupole_coupling_size_MHz": 4.31, "highest_NQR_line_MHz": 2.15}, "Pd": {"Vzz_1e21_V_per_m2": null}, "Al1": {"Vzz_1e21_V_per_m2": 2.66, "asymmetry": 0.0, "Vzz_axis": "along c", "isotope": "27Al", "quadrupole_coupling_size_MHz": 9.44, "highest_NQR_line_MHz": 2.83}, "Al2": {"Vzz_1e21_V_per_m2": 1.95, "asymmetry": 0.45, "Vzz_axis": "at right angles to c", "isotope": "27Al", "quadrupole_coupling_size_MHz": 6.92, "highest_NQR_line_MHz": 2.0}, "Al3": {"Vzz_1e21_V_per_m2": 1.96, "asymmetry": 0.43, "Vzz_axis": "at right angles to c", "isotope": "27Al", "quadrupole_coupling_size_MHz": 6.95, "highest_NQR_line_MHz": 2.01}}}, "structure": {"cell": {"a": 4.051, "c": 14.771}, "sites": [["Zr", "2a", 0, 0, 0], ["Ni", "2a", 0, 0, 0.2347], ["Pd", "2a", 0, 0, 0.7585], ["Al", "2a", 0, 0, 0.4973], ["Al", "4b", 0, 0.5, 0.1424], ["Al", "4b", 0, 0.5, 0.3561]], "relaxed_in": "r²SCAN", "starting_structure": "a calculated one from the Open Quantum Materials Database"}, "ground_state": {"method": "r²SCAN", "program": "our DFT code", "energy_above_hull_meV_per_atom": 16, "magnetic_order": "none"}, "notes_on_the_results": {"notes": ["In 10²¹ V/m², Vzz comes out as −0.14 (asymmetry 0.00) at Pd. That isn't given as a value, since it changes much with the k-points.", "By Löwdin's projections, Al1's p orbital along the axis of Vzz holds 0.61 electrons, and the two across it 0.76 each on average; Al2's p orbital along the axis of Vzz holds 0.69 electrons, and the two across it 0.80 each on average; Al3's p orbital along the axis of Vzz holds 0.70 electrons, and the two across it 0.79 each on average. These counts move charge from anions to cations, so they compare only between sites with like neighbours, and to about 0.03 electron. In our tests an imbalance of under 0.2 electron followed the gradient poorly.", "At Zr and Ni, a coarser mesh of k-points may change the gradient by up to a quarter, or by 0.04 × 10²¹ V/m² where it is small."]}, "run_times": {"this_property": ["Our DFT code, r²SCAN single point with electric field gradients (8 atoms, 3,200 k-points): 13 s on 16 vCPUs (AMD EPYC).", "Our DFT code, r²SCAN single point with electric field gradients (8 atoms, 1,728 k-points): 32 s on 4 vCPUs (AMD EPYC).", "Our DFT code, r²SCAN single point (8 atoms, 800 k-points): 22 s on 4 vCPUs (AMD EPYC).", "Together these used 7.1 vCPU-minutes."]}}